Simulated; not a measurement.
{"material": "amorphous SiO₂/largely crystalline HfO₂ with an oxide layer of 50% Ra and 50% Zr", "family": "dipole layers between amorphous silica and largely crystalline hafnia", "design": {"dopant": "Zr", "codopant": "Ra", "share": 50}, "added_cations_1e14_per_cm2": {"Ra": 3.63, "Zr": 3.63}, "method": "Learned potentials made this structure. NEP89 quenched the two films, and PET-MAD relaxed them, and then, with every mass set to 25 u, melted the middle of the stack at 5000 K, held it at 3200 K for 4.5 ps, cooled it to 1400 K in 9 ps and then to 100 K, and relaxed it. r²SCAN at 500 eV (PAW, Γ point, dipole correction) then relaxed it for up to 12 steps, towards 0.12 eV/Å. Atoms tagged 0 stayed where the potentials put them, and those tagged 2 moved as one body. The undoped stacks' and crystalline oxides' values were calculated beforehand in the DFT code, with the same PAW files. A threshold shift is the vacuum step of a blank, which is the same stack with a layer of HfO₂, less this stack's.", "check_against_measurements": "This method missed its check: for six elements, differences between mean shifts were 0.32 V off, where 0.25 was allowed and predicting no change gives 0.44. That supports a large change's direction, and not its size. The other quantities are unchecked. No measured shift was compared for Ra. No measured shift was compared for Zr.", "limits": "There is no silicon channel, gate metal or fixed charge, and the layer was put at the interface by hand. The potentials have no explicit long-range electrostatics. PET-MAD's energies favour large dipoles more than r²SCAN's do, so it probably exaggerates differences between layers. The slab's free faces can set its gap. The melt's height is fixed by an assumed volume for each oxide, which the added thickness mostly repeats.", "note": "This is one small glass. Its step scatters from glass to glass by 0.6 to 1.2 V, depending on the layer, so only the mean of many is a prediction. A state's shares are as the DFT code divides it among the atoms, and another division would give other shares.", "zero_of_the_shifts": "The blank only adds HfO₂ to HfO₂, which should shift nothing, yet its vacuum step lies 0.26 ± 0.05 V from that of the stack with no layer, for an unknown cause. So the zero of these shifts is unsure by about that much, and those from the blank were mostly more negative than the measured ones.", "threshold_shift_of_all_cells_V": {"mean": -0.737, "standard_error": 0.071, "cells": 128, "mean_from_the_stack_with_no_layer": -0.472}, "r2SCAN": {"vacuum_step_hafnia_less_silica_eV": 0.033, "slab_gap_eV": 3.726, "highest_filled_state_shares": {"Si": 0.0, "O": 0.93, "Hf": 0.04, "Ra": 0.03, "Zr": 0.0}, "lowest_empty_state_shares": {"Si": 0.14, "O": 0.6, "Hf": 0.04, "Ra": 0.03, "Zr": 0.19}, "threshold_shift_V": -1.946, "largest_force_left_eV_per_angstrom": 0.09, "dopants": {"Ra": {"effective_coordination_number": 6.2, "oxygen_bond_angstrom": 2.811, "share_of_its_oxygens_on_Si": 0.36, "share_of_its_oxygens_on_Hf": 0.5}, "Zr": {"effective_coordination_number": 4.81, "oxygen_bond_angstrom": 2.064, "share_of_its_oxygens_on_Si": 0.41, "share_of_its_oxygens_on_Hf": 0.35}}, "Si_O_Si_bridges": 44, "oxygens_on_one_Si": 8, "O_O_bonds": 0}, "structure_from_the_learned_potentials": {"cell_angstrom": [10.5, 10.5, 30.0], "elements": "Si Si O O O O Si Si O Si Si Si O O Si O O O O O Si Si Si O Si Si O O Si Si O Si O O O O O Si Si O O O O O O O O O O O Si O Si O O O Si O O O Si O O O O O O O O Si Si O O O O O O O O Hf Hf O Hf Hf O O Hf O O Hf Hf O O O Hf O O O O O O O Hf O O Hf Hf Hf Hf O O Hf Hf O O O Hf Hf O O O O O O Hf O O Hf Hf O O O O Hf O O Hf O O O Hf O Hf O O Ra O O O O O Ra Zr Ra O Zr O Ra O O Zr O Zr O", "tags": "01010001011101111101010101100000111011110001101110110101101000011001101012222211222222211221121212121111111222211221222111212212121221111122111111111111111111111111", "positions_angstrom": [[0.085, 1.847, 6.446], [1.084, 8.185, 9.464], [5.733, 1.923, 9.109], [1.546, 3.343, 12.007], [9.48, 2.924, 5.815], [9.494, 8.159, 6.386], [8.336, 3.964, 6.442], [4.669, 9.555, 15.879], [6.788, 7.422, 6.156], [2.828, 2.409, 11.361], [6.911, 1.739, 10.231], [8.721, 8.393, 13.974], [6.843, 3.628, 5.867], [4.038, 9.813, 11.189], [4.836, 8.396, 11.262], [3.433, 3.078, 10.006], [4.03, 7.476, 12.322], [2.396, 9.421, 13.17], [8.656, 5.58, 6.337], [7.831, 4.875, 13.013], [0.212, 9.227, 6.737], [10.406, 3.55, 11.708], [4.4, 2.756, 8.714], [9.274, 2.732, 12.575], [8.275, 7.118, 6.818], [8.805, 7.409, 9.866], [4.723, 0.463, 15.036], [4.267, 8.167, 5.375], [3.259, 9.254, 6.125], [3.869, 7.798, 8.493], [1.657, 8.867, 6.014], [5.261, 3.991, 6.128], [6.746, 2.669, 13.928], [8.278, 6.223, 10.845], [1.489, 9.004, 10.786], [4.216, 2.88, 5.503], [7.455, 7.773, 14.766], [7.538, 9.53, 11.592], [8.899, 5.884, 12.298], [2.062, 0.979, 11.264], [1.594, 2.156, 5.897], [10.28, 0.24, 6.25], [2.362, 7.375, 8.921], [4.849, 7.811, 9.774], [6.141, 9.25, 16.522], [8.092, 7.309, 8.438], [8.354, 1.593, 9.513], [3.989, 2.337, 12.427], [6.975, 2.99, 11.279], [3.715, 9.208, 7.695], [7.664, 3.24, 12.743], [8.512, 8.889, 10.472], [5.203, 6.975, 6.054], [10.334, 5.074, 12.271], [8.313, 3.641, 8.022], [8.322, 9.667, 13.004], [2.476, 9.957, 11.614], [0.012, 2.103, 8.048], [10.403, 7.147, 9.81], [4.516, 6.73, 7.494], [3.172, 1.799, 6.174], [5.078, 5.465, 5.428], [3.427, 1.845, 7.785], [9.325, 7.23, 13.022], [10.073, 3.495, 10.146], [3.462, 0.288, 5.618], [4.916, 3.97, 7.74], [4.126, 8.334, 14.866], [6.816, 0.39, 11.118], [9.313, 2.744, 8.916], [3.155, 8.002, 13.592], [0.502, 9.185, 8.356], [8.025, 0.912, 19.117], [4.291, 4.337, 22.812], [1.814, 2.581, 24.57], [4.623, 6.086, 24.624], [9.873, 2.579, 24.625], [1.814, 6.084, 24.571], [4.946, 3.22, 16.186], [9.288, 6.076, 19.129], [3.18, 9.583, 23.097], [7.063, 9.585, 24.569], [5.768, 7.832, 24.199], [0.516, 4.328, 24.2], [4.29, 0.834, 22.813], [1.763, 7.834, 22.612], [0.516, 7.83, 24.199], [9.09, 9.844, 17.333], [0.302, 6.133, 20.699], [0.519, 0.829, 24.2], [8.431, 9.582, 23.097], [7.945, 8.011, 18.91], [5.596, 6.032, 20.695], [9.543, 0.831, 22.812], [4.139, 2.58, 19.364], [7.013, 7.83, 22.612], [2.736, 4.403, 18.96], [1.814, 9.582, 24.57], [8.1, 9.575, 20.991], [7.065, 6.085, 24.572], [8.004, 4.34, 18.91], [0.042, 4.466, 18.872], [6.744, 4.276, 20.501], [5.266, 4.205, 18.943], [5.108, 0.824, 18.935], [1.412, 7.826, 20.504], [1.384, 4.417, 20.481], [3.179, 6.086, 23.098], [5.766, 0.832, 24.2], [4.622, 9.582, 24.624], [7.061, 2.582, 24.569], [4.191, 9.385, 19.063], [9.366, 9.663, 19.373], [9.874, 6.08, 24.622], [1.763, 4.333, 22.614], [8.979, 6.517, 17.097], [8.43, 2.58, 23.098], [8.43, 6.08, 23.097], [4.62, 2.586, 24.625], [5.586, 9.512, 20.639], [2.863, 2.448, 20.895], [2.84, 2.15, 17.817], [9.541, 4.328, 22.813], [8.144, 2.659, 20.957], [3.18, 2.585, 23.097], [7.013, 0.832, 22.613], [0.348, 2.646, 20.659], [5.765, 4.334, 24.201], [9.384, 2.697, 19.118], [7.01, 4.334, 22.614], [8.126, 6.117, 20.868], [1.763, 0.835, 22.612], [9.541, 7.831, 22.81], [6.688, 7.786, 20.493], [5.612, 2.539, 20.833], [0.014, 7.916, 18.955], [6.656, 0.804, 20.561], [2.863, 6.07, 20.95], [4.292, 7.834, 22.811], [9.873, 9.58, 24.624], [1.365, 0.85, 20.593], [2.757, 7.74, 18.985], [4.11, 6.038, 19.231], [2.874, 9.838, 20.59], [3.898, 5.781, 17.12], [0.86, 0.995, 16.304], [5.306, 7.713, 18.849], [4.105, 4.676, 14.046], [6.327, 8.486, 11.831], [0.334, 9.589, 20.89], [2.6, 2.736, 14.881], [1.284, 7.327, 16.558], [3.088, 3.924, 16.809], [7.137, 1.405, 16.637], [2.133, 6.804, 13.918], [8.109, 8.289, 16.729], [0.218, 0.75, 18.947], [6.096, 5.635, 15.66], [9.719, 8.785, 15.161], [9.432, 2.382, 17.173], [2.221, 4.695, 13.896], [1.554, 4.849, 15.74], [4.561, 2.383, 14.362], [3.582, 9.628, 17.086]]}, "structure_after_r2SCAN": {"cell_angstrom": [10.5, 10.5, 30.0], "elements": "Si Si O O O O Si Si O Si Si Si O O Si O O O O O Si Si Si O Si Si O O Si Si O Si O O O O O Si Si O O O O O O O O O O O Si O Si O O O Si O O O Si O O O O O O O O Si Si O O O O O O O O Hf Hf O Hf Hf O O Hf O O Hf Hf O O O Hf O O O O O O O Hf O O Hf Hf Hf Hf O O Hf Hf O O O Hf Hf O O O O O O Hf O O Hf Hf O O O O Hf O O Hf O O O Hf O Hf O O Ra O O O O O Ra Zr Ra O Zr O Ra O O Zr O Zr O", "tags": "01010001011101111101010101100000111011110001101110110101101000011001101012222211222222211221121212121111111222211221222111212212121221111122111111111111111111111111", "positions_angstrom": [[0.085, 1.847, 6.446], [1.089, 8.193, 9.47], [5.733, 1.923, 9.109], [1.458, 3.417, 11.935], [9.48, 2.924, 5.815], [9.494, 8.159, 6.386], [8.336, 3.964, 6.442], [4.455, 9.906, 15.922], [6.788, 7.422, 6.156], [2.755, 2.508, 11.312], [6.902, 1.805, 10.246], [8.688, 8.587, 14.026], [6.843, 3.628, 5.867], [4.011, 9.92, 11.062], [4.801, 8.508, 11.265], [3.43, 3.161, 9.968], [3.99, 7.7, 12.404], [2.35, 9.683, 13.079], [8.656, 5.58, 6.337], [7.748, 4.989, 13.017], [0.212, 9.227, 6.737], [10.327, 3.634, 11.695], [4.4, 2.756, 8.714], [9.172, 2.853, 12.563], [8.275, 7.118, 6.818], [8.796, 7.472, 9.872], [4.51, 0.808, 15.085], [4.267, 8.167, 5.375], [3.259, 9.254, 6.125], [3.869, 7.798, 8.493], [1.657, 8.867, 6.014], [5.261, 3.991, 6.128], [6.587, 2.833, 13.893], [8.26, 6.352, 10.908], [1.492, 9.05, 10.755], [4.216, 2.88, 5.503], [7.337, 8.136, 14.771], [7.536, 9.607, 11.555], [8.847, 5.997, 12.373], [1.996, 1.085, 11.069], [1.594, 2.156, 5.897], [10.28, 0.24, 6.25], [2.362, 7.375, 8.921], [4.804, 7.82, 9.804], [5.925, 9.576, 16.533], [8.092, 7.309, 8.438], [8.35, 1.615, 9.53], [3.873, 2.359, 12.407], [6.929, 3.095, 11.236], [3.715, 9.208, 7.695], [7.546, 3.363, 12.739], [8.481, 8.972, 10.395], [5.203, 6.975, 6.054], [10.283, 5.165, 12.292], [8.313, 3.641, 8.022], [8.396, 9.757, 12.908], [2.453, 10.101, 11.506], [0.012, 2.103, 8.048], [10.392, 7.176, 9.816], [4.516, 6.73, 7.494], [3.172, 1.799, 6.174], [5.078, 5.465, 5.428], [3.427, 1.845, 7.785], [9.245, 7.29, 13.194], [10.013, 3.576, 10.123], [3.462, 0.288, 5.618], [4.916, 3.97, 7.74], [3.933, 8.657, 14.918], [6.798, 0.469, 11.13], [9.313, 2.744, 8.916], [3.033, 8.273, 13.605], [0.502, 9.185, 8.356], [7.744, 1.394, 19.187], [3.955, 4.835, 22.893], [1.478, 3.08, 24.65], [4.287, 6.585, 24.704], [9.537, 3.078, 24.705], [1.479, 6.582, 24.651], [4.696, 3.678, 16.123], [9.011, 6.557, 19.211], [2.844, 10.082, 23.177], [6.727, 10.084, 24.649], [5.432, 8.331, 24.279], [0.181, 4.827, 24.28], [3.955, 1.333, 22.894], [1.427, 8.333, 22.692], [0.18, 8.328, 24.279], [8.826, 10.301, 17.339], [0.008, 6.629, 20.778], [0.183, 1.328, 24.28], [8.095, 10.081, 23.177], [7.666, 8.499, 18.966], [5.3, 6.51, 20.768], [9.207, 1.329, 22.892], [3.853, 3.055, 19.484], [6.678, 8.328, 22.692], [2.472, 4.854, 19.036], [1.478, 10.08, 24.65], [7.79, 10.066, 21.055], [6.729, 6.584, 24.652], [7.742, 4.826, 19.035], [-0.218, 4.966, 18.946], [6.448, 4.752, 20.585], [4.984, 4.66, 19.036], [4.838, 1.301, 19.023], [1.105, 8.326, 20.565], [1.101, 4.906, 20.55], [2.844, 6.584, 23.178], [5.43, 1.331, 24.28], [4.286, 10.081, 24.704], [6.725, 3.08, 24.649], [3.906, 9.861, 19.142], [9.063, 10.158, 19.413], [9.538, 6.579, 24.702], [1.427, 4.831, 22.694], [8.728, 6.941, 17.188], [8.094, 3.078, 23.178], [8.095, 6.579, 23.177], [4.284, 3.085, 24.706], [5.274, 9.99, 20.727], [2.546, 2.946, 20.991], [2.598, 2.589, 17.895], [9.205, 4.827, 22.894], [7.828, 3.129, 21.043], [2.845, 3.084, 23.177], [6.677, 1.33, 22.693], [0.044, 3.14, 20.726], [5.43, 4.832, 24.281], [9.105, 3.194, 19.16], [6.675, 4.833, 22.694], [7.825, 6.626, 20.954], [1.427, 1.334, 22.692], [9.206, 8.33, 22.89], [6.402, 8.272, 20.558], [5.307, 3.014, 20.942], [-0.254, 8.413, 19.016], [6.366, 1.284, 20.627], [2.563, 6.544, 21.021], [3.956, 8.333, 22.891], [9.537, 10.079, 24.704], [1.043, 1.339, 20.673], [2.486, 8.212, 19.079], [3.838, 6.51, 19.297], [2.552, 10.34, 20.64], [3.643, 6.206, 17.187], [0.524, 1.356, 16.388], [5.023, 8.198, 18.944], [3.863, 4.895, 13.795], [6.31, 8.579, 11.796], [0.004, 10.084, 20.964], [2.35, 3.06, 14.824], [1.153, 7.708, 16.649], [2.876, 4.33, 16.881], [6.84, 1.843, 16.71], [1.989, 7.104, 13.921], [7.901, 8.696, 16.763], [-0.071, 1.228, 19.01], [5.724, 6.11, 15.417], [9.65, 9.06, 15.203], [9.148, 2.902, 17.234], [1.97, 4.975, 13.89], [1.394, 5.201, 15.758], [4.299, 2.707, 14.364], [3.359, 9.997, 17.12]]}, "run_times": ["melt and quench of 2 cells with the learned potential PET-MAD, 64 runs (164 atoms): 1,951 to 5,797 s each on 4 vCPUs (AMD EPYC, Intel Xeon).", "r²SCAN relaxation, 128 runs (164 atoms): 260 to 1,866 s each on 16 vCPUs (AMD EPYC, Intel Xeon).", "HSE06 single point, 4 runs (164 atoms): 632 to 1,075 s each on 16 vCPUs (AMD EPYC, Intel Xeon)."]}